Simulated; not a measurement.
{"formula": "In3CrF6", "space_group": "Fm-3m", "property": "relaxed structure and formation energy", "method": {"name": "r²SCAN+U (U = 1 eV on Cr)", "program": "dft", "known_error": "On oxides and halides with a U in our tests, it missed measured formation enthalpies by 0.03 eV per atom and volumes by 1% on average. Its competing phases and elements may have used any of our builds. Put on one zero, their energies agreed within 0.13 meV per atom in nine of ten, but about one magnetic run in fifty ended in another state."}, "notes": ["A learned potential took the relaxation's first steps, and DFT finished it. No distortion of lower symmetry was looked for, except any that an order of spins or orbitals brings, so the crystal may be unstable against one.", "The hull is built from a list of measured and predicted phases of these elements, in the same method. Most of those were relaxed by a learned potential and then loosely by DFT, which in a few left the potential's cell as it was.", "The energies of the metals with a U, and of O₂, F₂ and Cl₂, each have a shift that is fitted to measured formation enthalpies.", "In our tests on fluorides of Cr and Co, the method favoured the metal's higher valence by about 0.2 eV per metal atom, which bears on the energy above the hull.", "A label such as In1 counts that element's sites, in the structure's order.", "The formation energy is relative to tetragonal In, Cr's fitted energy and F₂'s fitted energy.", "Its gap is called direct or indirect in the zone of the magnetic cell, which is twice as large as the crystal's primitive cell and folds its bands.", "In our tests on five chlorides and bromides, the gap in r²SCAN with a U was up to 1.5 eV too narrow. We have tested no fluoride, whose gap may be several eV too narrow.", "r²SCAN+U can choose the wrong magnetic order, or give one to a crystal that really has none."], "values": {"formation_energy_eV_per_atom": -2.254, "energy_above_hull_meV_per_atom": 94, "band_gap_eV": 2.0, "gap_is_direct": false, "least_direct_gap_eV": 2.24, "density_g_per_cm3": 4.82, "volume_Å3_per_atom": 17.59, "magnetic_order": "antiferromagnetic", "kind_of_order_is_decided_in_this_method": true, "net_moment_μB_per_formula_unit": 0.0, "dimensions_of_bonding": 3, "is_polar": false, "nearest_neighbours_Å": {"Cr–F": 1.92, "In–F": 2.53}, "neighbours": {"In1": "6 F at 2.53 Å [InF₆ octahedron]", "In2": "12 F at 3.16 Å [InF₁₂ cuboctahedron]", "Cr": "6 F at 1.92 Å [CrF₆ octahedron]", "F": "1 Cr at 1.92 Å and 5 In (1 at 2.53 and 4 at 3.16 Å)"}, "shortest_distances_of_other_pairs_Å": {"In–In": 3.85, "In–Cr": 3.85}, "lowest_mixture_of_other_formulas": [{"formula": "InF2", "space_group": "C2/c", "share_of_atoms": 0.45, "formation_energy_eV_per_atom": -2.512, "structure_is_from": "Alexandria"}, {"formula": "CrF3", "space_group": "R-3c", "share_of_atoms": 0.4, "formation_energy_eV_per_atom": -3.044, "structure_is_from": "the Materials Project"}, {"formula": "In", "share_of_atoms": 0.15}], "energy_above_that_mixture_meV_per_atom": 94}, "structure": {"cell": {"a": 8.894}, "sites": [["In", "4a", 0, 0, 0], ["In", "8c", 0.25, 0.25, 0.25], ["Cr", "4b", 0.5, 0.5, 0.5], ["F", "24e", 0.2846, 0, 0]], "relaxed_in": "r²SCAN+U (U = 1 eV on Cr)", "before_relaxation": {"source": "a calculated one from the Alexandria database", "space_group": "Fm-3m", "cell": {"a": 9.046}, "sites": [["In", "4a", 0, 0, 0], ["In", "8c", 0.25, 0.25, 0.25], ["Cr", "4b", 0.5, 0.5, 0.5], ["F", "24e", 0.2837, 0, 0]]}}, "notes_on_the_results": {"notes": ["Through its 6 F, In1 shares faces with 8 In, and corners with 6 Cr. Through its 12 F, In2 shares faces with 10 In and 4 Cr, and corners with 12 In. Through its 6 F, Cr shares faces with 8 In, and corners with 6 In.", "Another structure of this formula, one from Alexandria in space group R-3, lies 73 meV per atom below the crystal. That structure has a formation energy of −2.328 eV per atom and 16.5 Å³ per atom, and is listed with 20 atoms in its primitive cell. On its own mesh of k-points, that structure's gap is 1.5 eV in r²SCAN+U (a full calculation may find another magnetic order, and a gap that differs by about 1 eV).", "The relaxed crystal is itself among the listed phases, one built by analogy with a form of Tl₃CrF₆.", "Occupations of the d shells' natural orbitals, out of 1 for each spin, with U = 1 eV on Cr: Cr, majority 0.98 × 3, 0.26 × 2 and minority 0.20 × 2, 0.08 × 3."]}, "run_times": {"relaxation_and_ground_state": ["The learned potential PET-OMat, first guess at the structure, which DFT may not use (10 atoms): 9 s on 4 vCPUs (Intel Xeon).", "r²SCAN+U single point, 4 runs (spin-polarised): from 9 s (10 atoms, 4×4×4 k-mesh, light settings) to 16 s (20 atoms, 32 k-points, light settings) on 4 vCPUs (AMD EPYC), summing to 52 s.", "r²SCAN+U relaxation (10 atoms, 4×4×4 k-mesh, spin-polarised, 5 steps): 16 s on 4 vCPUs (Intel Xeon).", "r²SCAN+U relaxation, 2 runs (spin-polarised, 2 steps): 7 s (10 atoms, 6×6×6 k-mesh) and 8 s (20 atoms, 108 k-points) on 16 vCPUs (AMD EPYC).", "r²SCAN+U single point (10 atoms, 4×4×4 k-mesh, light settings): 6 s on 4 vCPUs (AMD EPYC).", "r²SCAN+U single point with band energies, 3 runs (20 atoms, 108 k-points, spin-polarised): from 12 s (bands at 23 k-points) to 14 s (bands at 40 k-points) on 16 vCPUs (AMD EPYC), summing to 39 s.", "Together these used 20 vCPU-minutes."]}}